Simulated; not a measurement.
{"formula": "CdCl2", "space_group": "R-3m", "property": "an insulator's quasiparticle gap, as photoemission measures it", "method": {"name": "a repeat of G₀W₀, starting from the crystal as relaxed in r²SCAN+rVV10", "program": "VASP 6.6.1", "settings": {"start": "r²SCAN"}, "as_run": ["G₀W₀ was repeated only on a coarser k-mesh and with the smaller bases, with no estimate of the repeat's own error. The corrections for finer meshes and for the largest basis are our DFT code's in both results, and are unchecked."], "by_quantity": ["band gap, least direct gap: G₀W₀ from r²SCAN"], "the_first_calculation_in_general": "One step of many-body perturbation theory corrects a starting functional's band edges for screened exchange and correlation. Excitons, phonons and spin–orbit coupling, which usually lower absorption edges, are left out. Started from r²SCAN it averaged 0.1 eV above 24 simple solids' measured gaps, and started from HSE06 0.3, scattering by 0.2. From r²SCAN, shallow filled d levels left gaps too narrow, by 1.4 eV in CuCl and 0.5 in ZnO, probably partly because our basis is incomplete. Our DFT code calculates the quasiparticle levels. Our own scripts extrapolate them in plane waves and k-points, interpolate the corrections onto the crystal's denser bands, and for heavy atoms may estimate spin–orbit coupling from its effect in r²SCAN."}, "notes": ["VASP repeated G₀W₀ from r²SCAN on the ground state's structure, with its own PAW files, on 32 k-points. VASP also repeated the runs that extrapolate the basis, up to a cutoff of 260 eV in the screening, on a coarse mesh. The corrections for finer meshes and higher cutoffs are our DFT code's."], "caution": "Some of these results are doubtful; see the notes after them.", "values": {"band_gap_by_G₀W₀_from_r²SCAN_in_eV": 5.99, "least_direct_gap_by_G₀W₀_from_r²SCAN_in_eV": 6.19, "excess_of_the_least_direct_gap_over_the_band_gap_by_G₀W₀_from_r²SCAN_in_eV": 0.2}, "structure": {"cell": {"a": 3.833, "c": 17.451}, "sites": [["Cd", "3a", 0, 0, 0], ["Cl", "6c", 0, 0, 0.2511]], "relaxed_in": "r²SCAN+rVV10", "starting_structure": "a measured one from the Crystallography Open Database"}, "notes_on_the_results": {"notes": ["Band gap by G₀W₀: 5.99 eV with VASP's runs in place of those of our DFT code, against 5.94 from our DFT code alone. The least direct gap is 6.19 eV, against 6.13.", "G₀W₀ was repeated only on a coarser k-mesh and with the smaller bases, with no estimate of the repeat's own error. The corrections for finer meshes and for the largest basis are our DFT code's in both results, and are unchecked."]}, "run_times": {"this_calculation": ["VASP, G₀W₀@r²SCAN quasiparticle energies with their ground state, 4 runs (3 atoms): from 50 s (2×2×2 k-mesh, 368 bands, 165 eV screening cutoff) to 2.1 min (32 k-points, 192 bands, 100 eV screening cutoff) on 16 vCPUs (AMD EPYC), summing to 5.7 min."]}}